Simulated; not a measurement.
{"formula": "NpI3Cl", "space_group": "Cmcm", "property": "orbital make-up of the electronic states", "method": {"name": "r²SCAN+rVV10, with Löwdin's projections of the states", "program": "our DFT code", "known_error": "In our tests on 61 crystals, our DFT code and VASP agreed within 0.05 eV on a centre and 1 point on a share nine times in ten, but another choice of orbitals often changes a share by 10 to 60% of itself, and typically moves a centre by 0.1 eV, or by 0.3 for an early metal's d and 0.7 for a metal's p."}, "notes": ["Our DFT code projects the states on free atoms' orbitals, made orthogonal by Löwdin's method, and our own script averages over energy, so counts and shares are approximate.", "A shell's centre is the mean energy of the middle 80% of its filled states, over all its element's atoms, and its marks are the means around their 10% and 90% points. Its count includes its share of the bonds, so a formally empty shell has one too.", "Energies are from the valence-band top, and states are counted down to −12 eV, or −17 for Np 6d, I 5p and Cl 3p. A shell may have gaps between its marks, so its centre is a mean and needn't be a level. Weight in a distant band can pull a mark far out, and the centre too.", "In reality the 5f states of Np are much changed by spin–orbit coupling and by correlation, which are left out, so their figures are only a rough guide.", "The shares of the highest filled and the lowest empty state are means over any states that are degenerate with them. Those within 0.3 eV can differ, since a flatter band nearby can outweigh that state.", "The rest of the states lies in shells that aren't named, such as most elements' outer s, or in no orbital, as between the atoms. Most metals' empty p shells aren't projected on, so their neighbours' counts and shares take in part of that weight.", "The d shell of Np is wide enough to take in part of the neighbours' states, so its weight in the filled states can be too high.", "These states are calculated without spin–orbit coupling, which would split I 5p.", "The remaining notes are on the crystal's structure and ground state.", "A partly filled 5f shell has several states in r²SCAN, and a calculation can end in one that is up to 0.1 eV per atom above the lowest, with another gap and another ranking of the magnetic orders.", "The ground state's moments on neptunium are the spins alone, without the orbital moments that spin–orbit coupling brings. The real moments on neptunium, and their order, may be quite different, or they may vanish.", "r²SCAN puts the filled 5f levels of neptunium too high and the empty ones too low, so the real gap may be much wider than r²SCAN's, as it was by 1.5 to 2 eV in our tests of three dioxides.", "With spin–orbit coupling a gap in r²SCAN+rVV10 is usually too narrow, so it needn't be nearer the real one than the gap without.", "r²SCAN+rVV10 can choose the wrong magnetic order, or give one to a crystal that really has none."], "caution": "The crystal's structure or ground state is in some doubt; see the notes after the results.", "structure": {"cell": {"a": 4.399, "b": 17.022, "c": 11.018}, "sites": [["Np", "4c", 0, 0.1238, 0.25], ["I", "4c", 0, 0.9535, 0.25], ["I", "8f", 0, 0.3759, 0.5555], ["Cl", "4c", 0, 0.2698, 0.25]], "relaxed_in": "r²SCAN+rVV10", "starting_structure": "a calculated one from the Alexandria database"}, "values": {"filled_shells": {"Np 6d": {"electrons_per_atom": 2.2, "centre_eV": null, "lower_mark_eV": null, "upper_mark_eV": -1.2}, "Np 5f": {"electrons_per_atom": 4.0, "centre_eV": -0.91, "lower_mark_eV": -1.9, "upper_mark_eV": -0.3}, "I 5p": {"electrons_per_atom": 5.1, "centre_eV": -1.55, "lower_mark_eV": -2.9, "upper_mark_eV": -0.4}, "Cl 3p": {"electrons_per_atom": 5.2, "centre_eV": -2.61, "lower_mark_eV": -3.4, "upper_mark_eV": -1.2}}, "shares_within_0.3_eV_of_the_valence_band_top_percent": {"I 5p": 65, "Np 5f": 30, "Cl 3p": 2, "Np 6d": 2, "the rest": 1}, "shares_within_0.3_eV_of_the_conduction_band_bottom_percent": {"Np 5f": 80, "I 5p": 12, "Cl 3p": 5, "Np 6d": 2, "the rest": 1}, "shares_of_the_highest_filled_state_percent": {"I 5p": 67, "Np 5f": 26, "Cl 3p": 4, "Np 6d": 3, "the rest": 1}, "shares_of_the_lowest_empty_state_percent": {"Np 5f": 88, "I 5p": 6, "Cl 3p": 3, "Np 6d": 2, "the rest": 1}}, "ground_state": {"method": "r²SCAN+rVV10", "program": "our DFT code", "energy_above_hull_meV_per_atom": 83, "magnetic_order": "antiferromagnetic", "kind_of_order_is_decided_in_this_method": false}, "notes_on_the_results": {"notes": ["Part of Np 6d lies far down, among the s bands, which pull its lower mark down to −12.3 eV, and can pull its centre too, which comes out at −3.58 eV, so neither is given as a value.", "The remaining notes are on the crystal's structure and ground state.", "The ground state's band edges weren't searched for again with spin–orbit coupling, so its gap with that may be too wide.", "Its orders lie further apart than couplings of spins could put them, mostly by their fillings of the 5f orbitals, so the order is in doubt."]}, "run_times": {"this_property": ["Our DFT code, r²SCAN+rVV10 single point with density of states (20 atoms, 6×6×6 k-mesh, 13×13×13 k-mesh for the density of states, spin-polarised): 20 min on 16 vCPUs (Intel Xeon).", "Our DFT code, r²SCAN+rVV10 single point with density of states (20 atoms, 8×8×8 k-mesh, 13×13×13 k-mesh for the density of states, spin-polarised): 8.6 min on 32 vCPUs (AMD EPYC).", "Together these used 9.8 vCPU-hours."]}}